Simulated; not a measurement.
{"material": "amorphous Ge₄₇Sb₁₇Se₂₁Te₁₅", "family": "selector and phase-change alloys", "design": {"base": "Ge", "second": "Sb", "second_percent": 17, "third": "Se", "third_percent": 21, "fourth": "Te", "fourth_percent": 15}, "nominal_atomic_percent": {"Ge": 47.0, "Sb": 17.0, "Se": 21.0, "Te": 15.0}, "method": "One cell of this glass, which learned potentials quenched from the melt and DFT then relaxed. One cell's values scatter about the glass's. The melts were cooled under a load, which was chosen to bring six trial glasses near their measured densities. So fast a quench leaves more disorder than a real glass has, and the composition may really crystallise or unmix. VASP then calculated the cells in r²SCAN+rVV10 at one k-point, without spin. A cell counts as relaxed if no force is over 0.15 eV/Å. A learned potential proposes how the ions follow a strain or a field, and directions in which it slides are pinned. That can leave one cell's modulus a fifth too high. The moduli are Voigt's averages, an upper bound. Neighbours are counted within 0.4 Å of the sum of their covalent radii but not across four-membered rings, and their means are over the atoms. The mean bond length averages each kind of bond's median. The formation energy is from the elements' crystals and molecules, whose runs had their own cutoff and k-meshes, with no correction. The electrons' responses are plain r²SCAN's. The spectrum is of independent electrons on a finer mesh, with the empty bands raised by HSE06's shift. Tauc's line is fitted where α is 100,000 to 400,000 per cm. The index is at 1550 nm, from that spectrum alone. The index leaves out the defects' absorption, below the Tauc gap or under 0.25 eV in r²SCAN. A nearly gapless cell's index can be a fifth from the others'.", "check_against_measurements": {"summary": "Against measurements on chalcogenide films and glasses, this method's mean error, and its root-mean-square error in a change, were: density 3% low and 4% (32 cases, and 1 with no value); Young's modulus 14% low and 20% (32 cases); index 7% high and 11% (18 cases); dielectric constant κ 4% high and 24% (8 cases, and 2 with no value); Tauc gap 22% low and 29% (27 cases). Over amorphous materials of all sorts, they were 1% high and 2% for 50 bond lengths, and 1% high and 13% for 53 coordination numbers. Between like materials the Tauc gap did no better than predicting no change. There were too few cases to judge dielectric constant κ. No formation energy or thermal conductivity was compared.", "properties": {"density": {"bar": "met", "least_change_taken_as_resolved": "10%"}, "Young's modulus": {"bar": "missed, with an error in a change of 20%, against a bar of 13% and 44% for predicting no change", "least_change_taken_as_resolved": "22%"}, "refractive index": {"bar": "missed, with an error in a change of 11%, against a bar of 3.5% and 22% for predicting no change", "least_change_taken_as_resolved": "13%"}, "mean bond length": {"bar": "missed, with an error in a change of 2.7% among films, against a bar of 2% and 22% for predicting no change", "least_change_taken_as_resolved": "4%"}, "mean coordination number": {"bar": "missed, with an error in a change of 13% (15% among films), against a bar of 10% and 69% for predicting no change", "least_change_taken_as_resolved": "17%"}}, "failed": {"Tauc gap, between like materials": "an error in a change of 29%, against a bar of 9% and 24% for predicting no change"}}, "atoms_in_the_cell": {"Ge": 48, "Sb": 18, "Se": 21, "Te": 15}, "density_g_per_cm3": 5.312, "youngs_modulus_gpa": 35.914, "mean_coordination": 3.137, "mean_bond_length_angstrom": 2.593, "formation_energy_ev_per_atom": 0.021, "static_dielectric_constant": 24.174, "refractive_index": 4.422, "tauc_gap_ev": 0.634, "bulk_modulus_gpa": 27.132, "shear_modulus_gpa": 14.036, "electronic_dielectric_constant": 16.15, "hse06_gap_between_levels_at_gamma_ev": 0.719, "failures": [], "structure_from_the_learned_potential": {"cubic_cell_side_angstrom": 14.255, "positions_angstrom": {"Ge": [[6.326, 11.845, 6.575], [7.773, 11.805, 8.63], [3.1, 3.499, 6.739], [13.294, 8.495, 11.343], [10.466, 8.665, 7.896], [3.495, 11.265, 9.5], [3.919, 11.051, 7.065], [10.381, 4.857, 5.332], [1.465, 9.224, 4.747], [7.252, 7.149, 0.234], [6.448, 4.223, 5.517], [3.143, 0.275, 11.896], [3.888, 1.019, 1.094], [8.122, 8.729, 1.845], [7.974, 1.002, 5.343], [2.793, 11.185, 0.691], [6.277, 12.679, 2.493], [7.548, 12.106, 0.399], [6.673, 3.873, 7.988], [10.158, 5.364, 1.51], [4.566, 13.348, 10.174], [8.385, 0.711, 11.405], [12.584, 5.396, 1.626], [1.343, 6.143, 11.766], [11.964, 12.078, 7.327], [8.323, 9.447, 9.017], [13.237, 7.755, 1.028], [2.03, 0.168, 7.604], [4.532, 2.935, 8.698], [10.865, 4.955, 7.83], [9.964, 7.462, 2.954], [6.21, 5.379, 11.678], [8.466, 3.643, 2.161], [6.638, 5.347, 1.851], [10.489, 10.503, 12.592], [1.077, 11.65, 9.825], [9.204, 1.241, 1.566], [4.486, 3.691, 11.059], [8.497, 3.322, 4.599], [4.414, 0.535, 8.211], [0.18, 4.453, 8.845], [0.272, 10.656, 11.936], [9.945, 13.046, 8.518], [6.912, 12.97, 10.644], [2.23, 9.692, 13.065], [7.279, 5.806, 9.435], [9.424, 0.842, 7.247], [5.012, 6.913, 13.311]], "Sb": [[4.031, 9.117, 11.115], [13.655, 7.308, 5.023], [5.48, 14.228, 5.781], [7.79, 11.32, 4.284], [14.234, 10.635, 7.662], [11.645, 1.732, 6.065], [12.461, 2.046, 13.59], [1.727, 12.294, 6.006], [0.294, 13.834, 2.321], [12.162, 9.07, 3.181], [3.136, 5.383, 3.571], [6.294, 11.108, 12.492], [0.511, 0.3, 13.754], [0.089, 3.993, 0.255], [13.03, 4.628, 4.157], [3.934, 11.547, 3.076], [1.553, 7.351, 14.218], [9.37, 6.044, 13.283]], "Se": [[8.461, 2.412, 8.812], [2.279, 7.837, 2.875], [10.686, 10.443, 6.105], [6.114, 0.798, 2.202], [8.95, 13.921, 13.886], [2.24, 5.605, 6.142], [7.813, 3.979, 12.799], [2.251, 3.864, 11.83], [9.353, 10.646, 1.078], [9.239, 6.988, 5.204], [9.678, 5.946, 9.707], [1.237, 2.073, 6.4], [6.243, 9.435, 3.155], [2.825, 14.017, 3.097], [4.549, 2.878, 4.868], [3.971, 13.086, 13.865], [10.5, 13.815, 10.672], [12.871, 13.75, 5.814], [11.633, 1.474, 1.708], [11.723, 8.342, 13.351], [0.613, 11.257, 1.687]], "Te": [[2.216, 7.408, 9.655], [8.214, 9.124, 11.685], [12.215, 2.816, 8.719], [3.432, 8.603, 6.418], [11.619, 10.061, 9.965], [4.402, 4.731, 0.666], [6.345, 7.929, 8.254], [12.958, 6.662, 7.816], [13.212, 5.194, 11.185], [9.563, 13.952, 3.755], [13.026, 12.53, 12.911], [0.464, 14.196, 9.68], [1.042, 2.813, 2.608], [5.353, 1.706, 12.49], [5.805, 6.436, 4.274]]}}, "structure_relaxed_by_dft": {"cubic_cell_side_angstrom": 14.247, "positions_angstrom": {"Ge": [[6.185, 11.808, 6.574], [7.671, 11.745, 8.6], [3.018, 3.472, 6.709], [13.389, 8.457, 11.483], [10.471, 8.585, 7.934], [3.41, 11.237, 9.498], [3.82, 11.001, 7.082], [10.373, 4.837, 5.303], [1.522, 9.246, 4.675], [7.381, 7.141, 0.129], [6.424, 4.258, 5.498], [3.129, 0.337, 11.884], [3.841, 1.056, 1.088], [8.236, 8.765, 1.746], [7.889, 0.962, 5.325], [2.875, 11.212, 0.595], [6.267, 12.753, 2.521], [7.571, 12.168, 0.435], [6.625, 3.888, 7.958], [10.239, 5.36, 1.547], [4.492, 13.322, 10.188], [8.374, 0.672, 11.297], [12.662, 5.402, 1.709], [1.364, 6.067, 11.752], [11.872, 12.047, 7.3], [8.351, 9.427, 9.054], [13.287, 7.783, 1.076], [2.031, 0.142, 7.629], [4.466, 2.957, 8.68], [10.826, 4.93, 7.821], [10.008, 7.492, 2.967], [6.239, 5.398, 11.667], [8.502, 3.676, 2.217], [6.682, 5.381, 1.797], [10.557, 10.592, 12.567], [1.0, 11.691, 9.841], [9.271, 1.342, 1.56], [4.502, 3.727, 11.037], [8.471, 3.282, 4.628], [4.403, 0.543, 8.226], [0.115, 4.293, 8.839], [0.159, 10.737, 11.954], [9.859, 12.984, 8.497], [6.864, 12.96, 10.615], [2.214, 9.763, 12.942], [7.254, 5.811, 9.415], [9.357, 0.816, 7.238], [5.065, 6.935, 13.292]], "Sb": [[4.064, 9.1, 11.043], [13.654, 7.425, 5.087], [5.392, 14.207, 5.777], [7.649, 11.257, 4.328], [14.153, 10.624, 7.673], [11.571, 1.733, 6.046], [12.591, 2.119, 13.602], [1.657, 12.28, 6.025], [0.283, 13.664, 2.388], [12.174, 9.131, 3.213], [3.169, 5.278, 3.509], [6.323, 11.145, 12.512], [0.518, 0.245, 13.805], [0.22, 4.027, 0.363], [13.136, 4.67, 4.251], [3.921, 11.562, 3.013], [1.558, 7.436, 14.126], [9.52, 5.956, 13.238]], "Se": [[8.459, 2.475, 8.781], [1.872, 7.55, 2.871], [10.601, 10.378, 6.119], [6.085, 0.89, 2.215], [8.864, 14.09, 13.877], [2.143, 5.541, 6.022], [7.878, 3.949, 12.75], [2.371, 3.851, 12.055], [9.448, 10.732, 1.021], [9.297, 7.028, 5.23], [9.639, 5.97, 9.686], [1.209, 1.978, 6.325], [6.253, 9.488, 2.912], [2.804, 14.014, 3.105], [4.534, 2.875, 4.878], [4.022, 13.152, 13.843], [10.449, 13.557, 10.707], [12.79, 13.748, 5.806], [11.675, 1.561, 1.718], [11.719, 8.345, 13.419], [0.667, 11.205, 1.637]], "Te": [[2.405, 7.2, 9.629], [8.265, 9.182, 11.74], [12.101, 2.727, 8.726], [3.511, 8.571, 6.272], [11.688, 9.95, 9.996], [4.457, 4.712, 0.629], [6.329, 7.971, 8.262], [12.949, 6.557, 7.899], [13.214, 5.142, 11.166], [9.506, 13.977, 3.666], [12.887, 12.549, 13.05], [0.487, 0.027, 9.73], [1.051, 2.882, 2.787], [5.427, 1.71, 12.385], [5.874, 6.483, 4.21]]}}, "run_times": ["melt and quench on a learned NEP in LAMMPS, and an anneal on PET-MAD-S 1.6, 6 runs (98 to 102 atoms): 1,085 to 1,754 s each on 4 vCPUs (AMD EPYC).", "r²SCAN+rVV10 relaxation in VASP, 6 runs (98 to 102 atoms): 403 to 2,577 s each on 16 vCPUs (AMD EPYC, Intel Xeon).", "r²SCAN response to a field in VASP, 3 runs (98 to 102 atoms): 2,176 to 3,137 s each on 16 vCPUs (AMD EPYC).", "r²SCAN+rVV10 force constants in VASP, 3 runs (98 to 102 atoms): 352 to 769 s each on 16 vCPUs (AMD EPYC, Intel Xeon).", "r²SCAN+rVV10 elastic constants in VASP, 6 runs (98 to 102 atoms): 902 to 2,000 s each on 16 vCPUs (AMD EPYC).", "HSE06 levels in VASP, 4 runs (98 to 102 atoms): 96 to 229 s each on 16 vCPUs (AMD EPYC, Intel Xeon).", "r²SCAN optical spectrum in VASP, 4 runs (98 to 102 atoms): 369 to 605 s each on 16 vCPUs (AMD EPYC).", "r²SCAN response to a field in VASP, with no result: 154 s on 16 vCPUs (AMD EPYC)."]}